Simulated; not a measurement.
{"formula": "Cu2Mg3Si4O14", "space_group": "C2/c", "property": "Bader charges", "method": {"name": "r²SCAN, with Bader's analysis of the density", "program": "our DFT code", "known_error": "In our tests on over 100 crystals, our DFT code's and VASP's mean charges of an element differed by 0.01 e in the median, and by about 0.3 e at most, in perchlorates, where our DFT code's match a calculation with all the electrons."}, "notes": ["Sites are numbered by element in the order of the structure's list, and are given only where an element's atoms differ by 0.05 e or more.", "A Bader charge is not an oxidation state: in a salt it's usually smaller, and in an alloy it also counts how the atoms share the space.", "Our own script averages the atoms' charges, and gives any maximum of the density on a bond between two like atoms of a non-metal or metalloid to those atoms.", "The remaining notes are on the crystal's structure and ground state.", "In our tests on oxides and fluorides of Cu or Ag that is beyond divalent, the gap in r²SCAN was typically 45 to 65% narrower than HSE06's, which may itself be too wide."], "values": {"mean_charges_e": {"Cu": 1.37, "Mg": 1.78, "Si": 3.33, "O": -1.53}, "charges_of_unlike_sites_e": {"O1": -1.5, "O2": -0.99, "O3": -1.68, "O4": -1.46, "O5": -1.69, "O6": -1.69, "O7": -1.69}, "mean_basin_volumes_Å3": {"Cu": 8.7, "Mg": 5.5, "Si": 2.7, "O": 15.3}}, "structure": {"cell": {"a": 16.966, "b": 7.572, "c": 9.881, "beta": 125.06}, "sites": [["Cu", "4a", 0, 0, 0], ["Cu", "4e", 0, 0.218, 0.25], ["Mg", "4e", 0, 0.6032, 0.25], ["Mg", "8f", 0.1617, 0.0963, 0.8742], ["Si", "8f", 0.1175, 0.3716, 0.6045], ["Si", "8f", 0.1822, 0.2536, 0.1939], ["O", "8f", 0.047, 0.4039, 0.4068], ["O", "8f", 0.0642, 0.0498, 0.4065], ["O", "8f", 0.0712, 0.2569, 0.6811], ["O", "8f", 0.1155, 0.0924, 0.1867], ["O", "8f", 0.1462, 0.4452, 0.2114], ["O", "8f", 0.1947, 0.2695, 0.0467], ["O", "8f", 0.2144, 0.2866, 0.6331]], "relaxed_in": "r²SCAN", "starting_structure": "a calculated one from the Alexandria database"}, "ground_state": {"method": "r²SCAN", "program": "our DFT code", "energy_above_hull_meV_per_atom": 104, "magnetic_order": "none"}, "run_times": {"this_property": ["Our DFT code, r²SCAN single point with Bader charges (46 atoms, 75 k-points): 37 s on 16 vCPUs (Intel Xeon)."]}}